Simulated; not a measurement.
{"formula": "Y3CuGa3Sn2", "space_group": "P-62m", "property": "relaxed structure and formation energy", "method": {"name": "r²SCAN", "program": "dft", "known_error": "On alloys and other crystals with few anions or none in our tests, it missed measured formation enthalpies by 0.05 eV per atom and volumes by 1.5% on average. Its competing phases and elements may have used any of our builds. Put on one zero, their energies agreed within 0.13 meV per atom in nine of ten, but about one magnetic run in fifty ended in another state."}, "notes": ["A learned potential took the relaxation's first steps, and DFT finished it. No distortion of lower symmetry was looked for, except any that an order of spins or orbitals brings, so the crystal may be unstable against one.", "The values with spin–orbit coupling rest on a further run, with no atom moved. All the others leave it out.", "The hull is built from a list of measured and predicted phases of these elements, in the same method. Most of those were relaxed by a learned potential and then loosely by DFT, which in a few left the potential's cell as it was.", "In our tests the cohesive energies of 22 transition metals missed by 0.4 eV per atom on average, and a compound carries its elements' errors in proportion.", "The states at the Fermi level are averaged over about 0.1 eV.", "Our list of phases has no other structure of this formula, so none was compared.", "r²SCAN puts grey tin, the reference for Sn, about 0.1 eV per atom too far below white tin, the metal (against the real difference in Mehl et al., arXiv:2010.07168). So a metal's formation energy can be about 0.1 eV too high for each Sn atom, as our fit to measured intermetallics also finds, with a wide scatter. That changes its energy above the hull only where elemental Sn is a competing phase."], "values": {"formation_energy_eV_per_atom": -0.611, "energy_above_hull_meV_per_atom": 109, "cohesive_energy_eV_per_atom": 4.09, "band_gap_eV": 0.0, "states_at_fermi_level_per_eV_per_atom": 0.34, "unenhanced_sommerfeld_coefficient_mJ_per_K2_per_mol_of_atoms": 0.81, "density_g_per_cm3": 6.56, "volume_Å3_per_atom": 21.86, "magnetic_order": "none", "formation_energy_with_spin_orbit_eV_per_atom": -0.612, "band_gap_with_spin_orbit_eV": 0.0, "states_at_fermi_level_with_spin_orbit_per_eV_per_atom": 0.35, "dimensions_of_bonding": 3, "is_polar": false, "nearest_neighbours_Å": {"Cu–Ga": 2.67, "Y–Cu": 2.78, "Ga–Sn": 2.93}, "neighbours": {"Y": "1 Cu at 2.78 Å, 4 Sn at 3.12 Å and 6 Ga (4 at 3.21 and 2 at 3.60 Å)", "Cu": "6 Ga at 2.67 Å and 3 Y at 2.78 Å", "Ga": "2 Cu at 2.67 Å, 2 Ga at 2.83 Å, 2 Sn at 2.93 Å and 6 Y (4 at 3.21 and 2 at 3.60 Å)", "Sn": "3 Ga at 2.93 Å and 6 Y at 3.12 Å"}, "shortest_distances_of_other_pairs_Å": {"Y–Y": 3.97}, "lowest_mixture_of_other_formulas": [{"formula": "YGa2", "space_group": "P6/mmm", "share_of_atoms": 0.5, "formation_energy_eV_per_atom": -0.773, "structure_is_from": "the Materials Project"}, {"formula": "YCuSn", "space_group": "F-43m", "share_of_atoms": 0.333, "formation_energy_eV_per_atom": -0.681, "structure_is_from": "our own calculations"}, {"formula": "YSn2", "space_group": "Cmcm", "share_of_atoms": 0.167, "formation_energy_eV_per_atom": -0.639, "structure_is_from": "the Materials Project"}], "energy_above_that_mixture_meV_per_atom": 109}, "structure": {"cell": {"a": 7.325, "c": 4.233}, "sites": [["Y", "3f", 0.3789, 0, 0], ["Cu", "1a", 0, 0, 0], ["Ga", "3g", 0.7768, 0, 0.5], ["Sn", "2d", "1/3", "2/3", 0.5]], "relaxed_in": "r²SCAN", "before_relaxation": {"source": "a calculated one from the Alexandria database", "space_group": "P-62m", "cell": {"a": 7.38, "c": 4.253}, "sites": [["Y", "3f", 0.3803, 0, 0], ["Cu", "1a", 0, 0, 0], ["Ga", "3g", 0.7743, 0, 0.5], ["Sn", "2d", "1/3", "2/3", 0.5]]}}, "notes_on_the_results": {"notes": ["The formation energy is relative to hcp Y (ferromagnetic in r²SCAN, unlike the real metal; the moments lower that metal by about 40 meV per Y atom), fcc Cu, α-Ga and grey Sn.", "No lower state came from starting with parallel or opposed spins."]}, "run_times": {"relaxation_and_ground_state": ["The learned potential PET-MAD, first guess at the structure, which DFT may not use (9 atoms): 13 s on 4 vCPUs (Intel Xeon).", "r²SCAN single point, 10 runs (9 atoms): from 12 s (250 k-points, light settings) to 30 s (588 k-points) on 4 vCPUs (AMD EPYC), summing to 3.2 min.", "r²SCAN single point, 4 runs (18 atoms, spin-polarised, light settings): from 15 s (5×5×5 k-mesh) to 37 s (162 k-points) on 16 vCPUs, summing to 99 s.", "r²SCAN relaxation (9 atoms, 225 k-points, 4 steps): 19 s on 4 vCPUs (AMD EPYC).", "r²SCAN single point with band energies (9 atoms, 243 k-points, bands at 120 k-points): 8 s on 16 vCPUs (AMD EPYC).", "r²SCAN single point with density of states (9 atoms, 112 k-points, 896-point k-mesh for the density of states): 21 s on 4 vCPUs (AMD EPYC).", "r²SCAN+SOC single point with density of states (9 atoms, 112 k-points, 896-point k-mesh for the density of states): 22 s on 16 vCPUs (AMD EPYC).", "Together these used 51 vCPU-minutes."]}}